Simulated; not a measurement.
{"title": "On bare Cu₂O(111), BBr₃ converts the oxide: one Cu atom leaves with Br ligands, and the rest of the reagent stays", "sort": "conversion", "process": "A model of a step in thermal atomic layer etching. Materials and reagents are varied systematically, so this pair needn't be a known or workable etch.", "surface": "bare Cu₂O(111). The reacting atom is one of the top Cu atoms, chosen for its low coordination. It starts with 1 O as neighbours.", "notation": "Each energy is that of its equation's right side less the left, so it's negative where energy is released. What isn't in square brackets is a gas.", "series": [{"series": "On oxides, BBr₃ converts the oxide: a metal atom leaves with Br ligands, and the rest of the reagent stays", "what_changes": "the surface", "here": "bare Cu₂O(111)"}], "method": {"slab": "The slab was cut from the bulk crystal, with 4 trilayers, of which the lowest 2 are held. Its back is bare and relaxed. A search with a learned potential then led to a lower form of its top, which DFT confirmed and relaxed. For this record DFT relaxed all but the 48 held atoms of the slab's 96 (Cu₆₄O₃₂), in a periodic cell of 11.96 by 11.96 Å at 120° (1.24 nm²) that is 27.5 Å high.", "dft": "Plane-wave PAW DFT in our DFT code, with a cutoff of 570 eV (around which the plane waves fade out), the Γ point alone, Gaussian smearing of 0.02 eV and a dipole correction. Each gas is one molecule in a box, at the same cutoff. Structures were converged on r²SCAN+rVV10's own forces, to 0.03 eV/Å unless a doubt says otherwise, by our optimiser, in which a learned potential only chooses the next point. Each energy is then a single point with a search for lower electronic states, magnetic ones included. The values in HSE06-D3(BJ), rev-vdW-DF2 and RPBE are such single points on r²SCAN+rVV10's structures, and not those methods' own minima or saddles. RPBE has no dispersion term, so can put a state that dispersion binds, as it does a large adsorbed molecule, far too high.", "search": "Each changed surface was searched with the potential PET-MAD-S 1.6, learned from r²SCAN without spin, with D3(BJ) added, in 816 relaxations from random starts, short hot dynamics, ligands placed anew and hops of anions. Only forms in which every ligand is whole and bonded to some metal atom or the new centre, and no other metal atom has moved by over 1.6 Å, were counted. Those counts include a deeper search, from new starts and with more moves of anions, for the surface with 1 B in place of its Cu atom, and 2 Br adsorbed. Molecules' shapes and spins were searched with the learned potential OrbMol-v2. DFT relaxed the lowest one or few of each, and its own lowest is given. A lower form may exist."}, "known_errors": ["This sort of step hasn't been checked against measurements on surfaces.", "A search with twice the effort and another seed led DFT to a form of one of the changed surfaces over 0.1 eV lower in 11 of 46 repeated cases (by up to 1.33 eV). Those repeats were made without any deeper search. On halides, slabs with 1.5 to 2.1 times the atoms changed 12 cases' energies by 0.076 eV on average (2.1% of their mean size), and by at most 0.22. VASP, on the same structures and where it found the same total moments, changed 26 cases' energies by 0.035 eV on average (1.3% of their mean size), and by at most 0.18. A finer k-mesh changed 24 cases' energies by 0.007 eV on average (0.2% of their mean size), and by at most 0.08.", "With two or more ligands on the atom, one search alone can miss a far lower form. ", "Molecules and crystals passed our check of the changes between like cases, against measured or tabulated enthalpies, which include the vibrations that these energies lack. r²SCAN+rVV10's mean errors, with their shares of the enthalpies' mean size, were 0.17 eV (5%) for 19 sublimations of halides, 0.10 eV (9%) for 13 gaseous dimers and adducts, 0.31 eV (33%) for 9 gas reactions that each exchange two to four F for Cl (half of it from InF₃ alone) and 0.33 eV (35%) for 4 reactions that form gaseous acetylacetonates. In the first two groups its values mostly lie above the enthalpies. On r²SCAN+rVV10's structures the four shares were 4, 8, 50 and 52% in HSE06-D3(BJ); 11, 10, 39 and 46% in rev-vdW-DF2; 43, 42, 41 and 53% in RPBE; 4, 5, 35 and 24% in ωB97M-V.", "Energies are electronic ones, extrapolated to no smearing, with no zero-point, thermal or entropy terms and no spin–orbit coupling. They hold for this slab and coverage, and the slab's size wasn't varied for this case.", "These are differences between minima. No barrier was calculated, nor any decomposition of the ligands, and each gas is the one written molecule, though some would condense or form larger ones.", "A conversion counts from the free reagent and the bare surface, so it includes the binding of all that stays. The merely adsorbed reagent may lie far lower, so a negative value doesn't show that the oxide is etched."], "doubts": ["This is the stoichiometric face, whose singly bonded Cu atoms move easily. A face without them may be more stable, and wasn't tried.", "Some of these results are doubtful; see the notes after them."], "values": [{"quantity": "energy of the conversion", "definition": "[the starting surface] + BBr₃ → [the surface with 1 B in place of its Cu atom, and 2 Br adsorbed] + CuBr", "eV": {"r²SCAN+rVV10": -2.77, "HSE06-D3(BJ)": -2.61, "rev-vdW-DF2": -2.51, "RPBE": -2.16}, "agreement": "The 3 methods with dispersion agree on the sign, and span 0.26 eV, or 9% of r²SCAN+rVV10's value. RPBE, without dispersion, has the same sign as r²SCAN+rVV10."}], "notes": ["For the surface with 1 B in place of its Cu atom, and 2 Br adsorbed, a form whose total moment is 2 μB smaller lies only 0.11 eV higher in r²SCAN+rVV10. The other methods didn't calculate it.", "In the converted surface, 2 of the surface's own O have changed site. That state's energy includes this, on which the methods can differ much."], "states": {"about": "All of these are r²SCAN+rVV10's, unless a key names another method. An atom's number is its place in the cell, and a bonded neighbour is any atom within about 1.3 times the sum of the covalent radii. Atoms' moments are Hirshfeld's. A slab's gap and edges are those of the whole thin slab at its k-points, surface states and underside included, so they aren't the material's own. Where a molecule has no bound empty level, its LUMO is a state of its box. The dipole is the whole cell's, and is positive where its positive end is on top. Numbers differ from state to state. Positions are those of the reacting atom, its ligands and their bonded neighbours, or of the atoms around a vacancy, with the vacuum along +z.", "each": [{"state": "the starting surface", "formula": "Cu₆₄O₃₂", "bonded_neighbours_Å": {"Cu80": "O72 1.89, Cu81 2.40, Cu87 2.43, Cu61 2.48, Cu90 2.52"}, "bonds_that_tie_it_to_the_surface_Å": {"Cu80": [1.89]}, "bader_charges_e": {"Cu80": 0.33}, "gap_eV": {"r²SCAN+rVV10": 0.86, "HSE06-D3(BJ)": 2.01}, "band_edges_from_the_vacuum_eV": {"r²SCAN+rVV10": {"highest_filled": -5.03, "lowest_empty": -4.17}, "HSE06-D3(BJ)": {"highest_filled": -5.62, "lowest_empty": -3.61}}, "dipole_e_Å": 0.13, "positions_Å": "Cu61 1.25 4.76 11.30; O72 2.68 5.70 12.08; Cu80 2.26 4.59 13.55; Cu81 1.13 2.50 13.93; Cu87 3.98 2.90 13.88; Cu90 -0.21 4.98 13.88"}, {"state": "BBr₃", "formula": "BBr₃", "bonded_neighbours_Å": {"B1": "Br4 1.90, Br3 1.90, Br2 1.90"}, "bader_charges_e": {"B1": 1.73, "Br4": -0.58}}, {"state": "the surface with 1 B in place of its Cu atom, and 2 Br adsorbed", "formula": "Cu₆₃BO₃₂Br₂", "other_starts_relaxed_by_dft_lie_higher_by_eV": [0.11, 0.14, 1.98, 2.04, 2.1], "bonded_neighbours_Å": {"B96": "O72 1.34, O94 1.35, O92 1.47"}, "bonds_that_tie_it_to_the_surface_Å": {"B96": [1.34, 1.35, 1.47]}, "ligands'_bonds_to_metal_atoms_Å": ["Br: Br97–Cu78 2.22, Br97–Cu91 2.60", "Br: Br98–Cu79 2.23, Br98–Cu86 2.49"], "bader_charges_e": {"B96": 2.4, "Br97": -0.41, "Br98": -0.41, "sum over the ligands": -0.82}, "moments_muB": {"cell": 2.0, "Cu80": 0.3, "Cu89": 0.23}, "gap_eV": {"r²SCAN+rVV10": 0.08, "HSE06-D3(BJ)": 0.38}, "band_edges_from_the_vacuum_eV": {"HSE06-D3(BJ)": {"highest_filled": -5.94, "lowest_empty": -5.56}}, "dipole_e_Å": -0.31, "positions_Å": "O72 1.60 4.90 14.33; Cu78 8.28 5.53 13.67; Cu79 5.84 0.84 13.73; Cu86 4.61 3.00 13.92; Cu91 5.77 5.37 13.70; O92 2.71 5.50 12.29; O94 3.98 4.84 14.21; B96 2.76 5.10 13.70; Br97 7.43 5.21 15.70; Br98 5.74 1.76 15.76"}, {"state": "CuBr", "formula": "CuBr", "bonded_neighbours_Å": {"Cu1": "Br2 2.15"}, "bader_charges_e": {"Cu1": 0.46, "Br2": -0.46}, "homo_lumo_gap_eV": {"r²SCAN+rVV10": 2.4, "HSE06-D3(BJ)": 3.56}, "positions_Å": "Cu1 7.72 8.82 8.64; Br2 8.28 7.18 7.37"}]}, "notes_on_the_results": {"doubts": ["In the surface with 1 B in place of its Cu atom, and 2 Br adsorbed the gap has closed, or nearly, so electrons have probably moved in a way that this functional and cell describe poorly."]}, "run_times": ["r²SCAN+rVV10 relaxation in our DFT code, with the learned potential PET-MAD choosing the steps, 12 runs (96 to 98 atoms): 60 to 837 s each on 16 vCPUs (AMD EPYC, Intel Xeon).", "r²SCAN+rVV10 single point in our DFT code, with a search for lower electronic states, 12 runs (96 to 98 atoms): 129 to 974 s each on 16 vCPUs (AMD EPYC, AMD EPYC 9755, Intel Xeon, Intel Xeon 6975P-C).", "search for low forms with the learned potential PET-MAD and D3(BJ), 4 runs (96 to 98 atoms): 1,267 to 4,191 s each on 16 vCPUs (AMD EPYC, Intel Xeon).", "search for low forms with the learned potential PET-MAD and D3(BJ) (96 atoms): 1,733 s on 32 vCPUs (AMD EPYC).", "rev-vdW-DF2 single point in our DFT code, with a search for lower electronic states, 2 runs (96 to 98 atoms): 81 to 150 s each on 16 vCPUs (AMD EPYC, Intel Xeon).", "RPBE single point in our DFT code, with a search for lower electronic states, 2 runs (96 to 98 atoms): 65 to 108 s each on 16 vCPUs (AMD EPYC).", "HSE06-D3(BJ) single point in our DFT code, with a search for lower electronic states (96 atoms): 25 s on one H200.", "search for a molecule's low forms with the learned potential OrbMol-v2, 2 runs (2 to 4 atoms): 11 to 12 s each on 8 vCPUs (AMD EPYC, Intel Xeon).", "r²SCAN+rVV10 relaxation of a molecule in our DFT code, with the learned potential OrbMol-v2 choosing the steps, 2 runs (2 to 4 atoms): 14 to 26 s each on 16 vCPUs (AMD EPYC).", "r²SCAN+rVV10 single point of a molecule in our DFT code, with a search for lower electronic states, 2 runs (2 to 4 atoms): 34 to 222 s each on 8 vCPUs (AMD EPYC, Intel Xeon).", "rev-vdW-DF2 single point of a molecule in our DFT code, with a search for lower electronic states, 2 runs (2 to 4 atoms): 21 to 57 s each on 8 vCPUs (AMD EPYC, Intel Xeon).", "RPBE single point of a molecule in our DFT code, with a search for lower electronic states, 2 runs (2 to 4 atoms): 10 to 42 s each on 8 vCPUs (AMD EPYC, Intel Xeon).", "HSE06-D3(BJ) single point of a molecule in our DFT code, with a search for lower electronic states (4 atoms): 11 s on one H200.", "ωB97M-V single point of a molecule in our DFT code, with a search for lower electronic states (4 atoms): 12 s on one H200.", "HSE06-D3(BJ) single point in our DFT code, with a search for lower electronic states (98 atoms): 42 s on one H100.", "HSE06-D3(BJ) single point of a molecule in our DFT code, with a search for lower electronic states (2 atoms): 61 s on 8 vCPUs (Intel Xeon).", "ωB97M-V single point of a molecule in our DFT code, with a search for lower electronic states (2 atoms): 297 s on 8 vCPUs (Intel Xeon)."]}